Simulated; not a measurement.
{"material": "CuPd(110) on La₂SiO₅(−101) (X1 oxyorthosilicate structure)", "family": "metal films on oxides and halides", "design": {"metal": "CuPd(110)", "substrate": "La2SiO5(-101)"}, "interface": "CuPd(110) on La₂SiO₅(−101) (X1 oxyorthosilicate structure)", "metal_structure": "caesium chloride", "model": "A clean film on a clean face, at 0 K. It is strained to a common cell with at least six of its atoms to a layer, and never to a smaller one or a multiple of that, even where the two lattices match, so it usually meets the face at many different sites. The work of adhesion is the work to part them, or twice the metal's surface energy if that is less. The contact angle follows from it by the Young–Dupré equation.", "method": "r²SCAN+rVV10 with PAW at 450 eV, in the DFT code. The learned potential PET-MAD searched for the face's reconstruction and the film's placing, and DFT relaxed the lowest that it found, with the ceramic's lower half held and the film's outer layers rigid. There is no dipole correction. Each material's crystal and surface energy, and an insulator's band edges, were calculated once beforehand, and aren't among this design's timed runs.", "check_against_measurements": {"summary": "The work of adhesion was compared with published wetting, mostly read at second hand (Harding 1970, Ogino 1973, Li 1992, Gladkikh 2015, and others). Nearly all is of liquid drops, whose works were divided by 0.78, the median ratio of the liquids' measured tensions to the calculated surface energies. On 46 pairs, changes were 0.73 J/m² off, against 0.84 for predicting none, but changes of substrate alone were no better than predicting none, and Fe, Co and Ni on silica came out about 1 J/m² too low. So the least change is supported only for a change of metal. A single contact angle, fitted to all pairs, does better, at 0.60. Pairs that reacted in the laboratory were left out, though some are allowed here, such as Ti on MgO. The angle was not scored, and the height and the barrier are unchecked. Three pairs that were found later, on Y₂O₃ and BaTiO₃, were missed by 0.4 to 0.6 J/m², and leave those figures nearly as they are. Only 16 of the listed crystals were compared, so the rest are unchecked, as are films of Sb, Bi and compounds.", "properties": {"work of adhesion": {"bar": "missed, with an error in a change of 0.73 J/m² where at most 0.45 was allowed, and 73% of signs right where 80% were needed", "least_change_taken_as_resolved": "0.8 J/m²"}}, "failed": {"a work of adhesion's change between two substrates": "an error in a change of 0.68 J/m², against a bar of 0.45 and 0.60 for predicting no change"}}, "warnings": ["The film is perfectly ordered, and none of its elements is let gather at a face. Its contact angle is only formal."], "work_of_adhesion_J_per_m2": 1.16, "work_to_part_J_per_m2": 1.16, "work_to_part_before_sides_relax_J_per_m2": 1.35, "work_to_part_by_PET_MAD_J_per_m2": 0.77, "contact_angle_degrees": 114, "metal_surface_energy_J_per_m2": 1.95, "ceramic_surface_energy_mean_of_both_faces_J_per_m2": 0.92, "first_layer_above_highest_ceramic_atom_angstrom": 1.91, "first_layer_to_nearest_ceramic_atom": {"Cu–O": {"least_angstrom": 1.96, "mean_angstrom": 2.41}, "Cu–La": {"least_angstrom": 3.3, "mean_angstrom": 3.52}, "Cu–Si": {"least_angstrom": 3.04, "mean_angstrom": 3.75}, "Pd–O": {"least_angstrom": 2.42, "mean_angstrom": 3.06}, "Pd–La": {"least_angstrom": 2.92, "mean_angstrom": 3.31}, "Pd–Si": {"least_angstrom": 3.3, "mean_angstrom": 4.05}}, "in_the_top_angstrom_of_a_cell_of_the_bare_face": "5 O and 2 La", "area_angstrom2": 72.4, "film_principal_strains": [0.0272, -0.0554], "angle_as_laid_between_film_shortest_in_plane_bond_and_face_shortest_repeat_degrees": 18.0, "k_mesh": [4, 3, 1], "electron_barrier_with_HSE06_edges_eV": 3.13, "ceramic_HSE06_gap_on_its_mesh_eV": 6.28, "barrier_range_over_the_middle_atoms_eV": 0.35, "barrier_definition": "The bulk's HSE06 conduction edge, lined up on the electrostatic potential at the slab's middle atoms, less the slab's r²SCAN+rVV10 Fermi level. The range is the span of those atoms' line-ups. That span is between single sites of a thin, relaxed slab, and isn't the mean's error. In 173 test designs the innermost atoms alone moved the mean by at most about 0.25 eV.", "bulk_HSE06_and_r2SCAN_edges_seconds_on_16_CPUs": 377, "crystals": ["La₂SiO₅ is indexed in P21/c, with a = 9.288 Å, b = 7.463 Å, c = 7.031 Å, β = 108.5°, as DFT relaxed it. It started from the Materials Project's entry mp-5152, which PET-MAD relaxed first.", "CuPd is indexed in Pm-3m, with a = 2.966 Å, as DFT relaxed it. It started from the Crystallography Open Database's entry 9008813, which PET-MAD relaxed first."], "structure_relaxed_by_PET_MAD": {"cell_angstrom": [[0.0, 7.463, 0.0], [-9.705, 0.0, 0.0], [0.0, 0.0, 30.985]], "elements": ["O", "O", "O", "O", "O", "La", "La", "Si", "Si", "La", "La", "O", "O", "O", "O", "O", "O", "O", "O", "O", "O", "La", "La", "Si", "Si", "La", "La", "O", "O", "O", "O", "O", "O", "O", "O", "O", "O", "La", "La", "Si", "Si", "La", "La", "O", "O", "O", "O", "O", "O", "O", "O", "O", "O", "La", "La", "Si", "Si", "La", "La", "O", "O", "O", "O", "O", "Pd", "Pd", "Pd", "Pd", "Pd", "Pd", "Cu", "Cu", "Cu", "Cu", "Cu", "Cu", "Pd", "Pd", "Pd", "Pd", "Pd", "Pd", "Cu", "Cu", "Cu", "Cu", "Cu", "Cu", "Pd", "Pd", "Pd", "Pd", "Pd", "Pd", "Cu", "Cu", "Cu", "Cu", "Cu", "Cu", "Pd", "Pd", "Pd", "Pd", "Pd", "Pd", "Cu", "Cu", "Cu", "Cu", "Cu", "Cu"], "positions_angstrom": [[-1.15, 0.616, 5.5], [-4.599, 3.894, 5.762], [-7.136, 2.738, 5.928], [-2.465, 5.598, 6.047], [-7.154, 6.542, 6.165], [-2.511, 2.685, 6.361], [-8.574, 0.905, 6.425], [-1.699, 6.926, 6.542], [-5.698, 3.066, 6.633], [-8.412, 4.7, 6.858], [-4.842, 6.151, 6.825], [-0.263, 2.878, 7.126], [-4.922, 1.775, 7.206], [-0.341, 6.518, 7.402], [-2.771, 0.322, 7.454], [-6.142, 4.211, 7.765], [-2.663, 3.203, 8.635], [-6.057, 7.144, 8.937], [-8.469, 0.986, 8.927], [-3.936, 5.603, 9.116], [-8.627, 4.664, 9.195], [-3.975, 1.092, 9.443], [-0.358, 2.798, 9.576], [-3.194, 4.318, 9.734], [-7.126, 0.577, 9.789], [-0.274, 6.537, 9.946], [-6.35, 4.889, 10.086], [-1.666, 0.945, 10.34], [-6.379, 1.868, 10.385], [-1.83, 4.703, 10.556], [-4.241, 3.455, 10.637], [-7.688, 6.955, 10.896], [-4.113, 0.512, 11.844], [-7.568, 4.004, 12.112], [-0.267, 2.766, 12.174], [-5.426, 5.621, 12.341], [-0.429, 6.52, 12.387], [-5.453, 2.579, 12.669], [-1.828, 0.944, 12.775], [-4.67, 6.895, 12.959], [-8.62, 3.147, 13.023], [-1.755, 4.68, 13.161], [-7.849, 6.37, 13.274], [-3.175, 2.799, 13.548], [-7.89, 1.858, 13.645], [-3.326, 6.492, 13.807], [-5.719, 0.318, 13.846], [-9.163, 4.256, 14.114], [-5.664, 3.178, 14.988], [-9.0, 7.186, 15.282], [-1.712, 0.992, 15.319], [-6.869, 5.646, 15.455], [-1.865, 4.654, 15.579], [-6.914, 1.184, 15.981], [-3.296, 2.798, 15.953], [-6.117, 4.361, 16.039], [-0.386, 0.554, 16.156], [-3.247, 6.527, 16.377], [-9.344, 4.787, 16.464], [-4.639, 0.978, 16.679], [-9.333, 1.814, 16.834], [-4.705, 4.692, 16.776], [-7.187, 3.552, 16.982], [-0.952, 6.845, 17.161], [-0.056, 4.118, 19.281], [-4.847, 3.942, 19.121], [-1.953, 1.611, 19.189], [-8.209, 6.505, 19.184], [-6.734, 1.417, 19.252], [-3.38, 6.484, 19.308], [-2.447, 4.097, 19.092], [-7.303, 3.973, 18.967], [-4.376, 1.305, 18.625], [-0.958, 6.598, 19.106], [-9.177, 1.612, 18.866], [-5.795, 6.433, 19.11], [-1.764, 5.311, 21.268], [-6.64, 5.207, 21.195], [-3.416, 2.766, 21.201], [-0.096, 0.394, 21.164], [-8.253, 2.778, 21.19], [-4.95, 0.342, 21.182], [-0.99, 2.811, 21.279], [-5.826, 2.795, 21.237], [-2.518, 0.324, 21.328], [-9.048, 5.359, 21.34], [-7.382, 0.231, 21.347], [-4.22, 5.234, 21.312], [-0.137, 4.037, 23.388], [-4.99, 4.037, 23.388], [-1.755, 1.549, 23.388], [-8.225, 6.524, 23.388], [-6.607, 1.549, 23.388], [-3.372, 6.524, 23.388], [-2.564, 4.037, 23.388], [-7.416, 4.037, 23.388], [-4.181, 1.549, 23.388], [-0.946, 6.525, 23.388], [-9.033, 1.549, 23.388], [-5.798, 6.525, 23.388], [-1.755, 5.281, 25.485], [-6.607, 5.281, 25.485], [-3.372, 2.793, 25.485], [-0.137, 0.305, 25.485], [-8.225, 2.793, 25.485], [-4.99, 0.305, 25.485], [-0.946, 2.793, 25.485], [-5.798, 2.793, 25.485], [-2.564, 0.306, 25.485], [-9.033, 5.281, 25.485], [-7.416, 0.306, 25.485], [-4.181, 5.281, 25.485]]}, "structure_relaxed_by_DFT": {"cell_angstrom": [[0.0, 7.463, 0.0], [-9.705, 0.0, 0.0], [0.0, 0.0, 30.985]], "elements": ["O", "O", "O", "O", "O", "La", "La", "Si", "Si", "La", "La", "O", "O", "O", "O", "O", "O", "O", "O", "O", "O", "La", "La", "Si", "Si", "La", "La", "O", "O", "O", "O", "O", "O", "O", "O", "O", "O", "La", "La", "Si", "Si", "La", "La", "O", "O", "O", "O", "O", "O", "O", "O", "O", "O", "La", "La", "Si", "Si", "La", "La", "O", "O", "O", "O", "O", "Pd", "Pd", "Pd", "Pd", "Pd", "Pd", "Cu", "Cu", "Cu", "Cu", "Cu", "Cu", "Pd", "Pd", "Pd", "Pd", "Pd", "Pd", "Cu", "Cu", "Cu", "Cu", "Cu", "Cu", "Pd", "Pd", "Pd", "Pd", "Pd", "Pd", "Cu", "Cu", "Cu", "Cu", "Cu", "Cu", "Pd", "Pd", "Pd", "Pd", "Pd", "Pd", "Cu", "Cu", "Cu", "Cu", "Cu", "Cu"], "positions_angstrom": [[-1.15, 0.616, 5.5], [-4.599, 3.894, 5.762], [-7.136, 2.738, 5.928], [-2.465, 5.598, 6.047], [-7.154, 6.542, 6.165], [-2.511, 2.685, 6.361], [-8.574, 0.905, 6.425], [-1.699, 6.926, 6.542], [-5.698, 3.066, 6.633], [-8.412, 4.7, 6.858], [-4.842, 6.151, 6.825], [-0.263, 2.878, 7.126], [-4.922, 1.775, 7.206], [-0.341, 6.518, 7.402], [-2.771, 0.322, 7.454], [-6.142, 4.211, 7.765], [-2.663, 3.203, 8.635], [-6.057, 7.144, 8.937], [-8.469, 0.986, 8.927], [-3.936, 5.603, 9.116], [-8.627, 4.664, 9.195], [-3.975, 1.092, 9.443], [-0.358, 2.798, 9.576], [-3.194, 4.318, 9.734], [-7.126, 0.577, 9.789], [-0.274, 6.537, 9.946], [-6.35, 4.889, 10.086], [-1.666, 0.945, 10.34], [-6.379, 1.868, 10.385], [-1.83, 4.703, 10.556], [-4.241, 3.455, 10.637], [-7.688, 6.955, 10.896], [-4.109, 0.497, 11.843], [-7.548, 3.994, 12.112], [-0.252, 2.746, 12.163], [-5.434, 5.605, 12.358], [-0.427, 6.524, 12.385], [-5.446, 2.56, 12.657], [-1.828, 0.936, 12.762], [-4.661, 6.878, 12.958], [-8.603, 3.128, 13.011], [-1.732, 4.662, 13.138], [-7.832, 6.359, 13.26], [-3.161, 2.801, 13.55], [-7.862, 1.842, 13.633], [-3.308, 6.474, 13.8], [-5.697, 0.306, 13.861], [-9.151, 4.238, 14.102], [-5.652, 3.179, 14.985], [-8.982, 7.19, 15.272], [-1.693, 1.006, 15.316], [-6.874, 5.645, 15.459], [-1.849, 4.645, 15.572], [-6.895, 1.189, 15.97], [-3.295, 2.814, 15.938], [-6.112, 4.36, 16.034], [-0.365, 0.558, 16.15], [-3.225, 6.54, 16.333], [-9.314, 4.805, 16.428], [-4.62, 0.985, 16.706], [-9.296, 1.802, 16.843], [-4.697, 4.714, 16.766], [-7.182, 3.548, 16.977], [-0.937, 6.85, 17.155], [-0.08, 4.094, 19.217], [-4.872, 3.98, 19.065], [-1.929, 1.601, 19.132], [-8.215, 6.509, 19.121], [-6.73, 1.436, 19.208], [-3.386, 6.466, 19.262], [-2.47, 4.082, 19.115], [-7.325, 3.973, 18.966], [-4.366, 1.307, 18.67], [-0.963, 6.58, 19.096], [-9.166, 1.608, 18.859], [-5.804, 6.463, 19.097], [-1.752, 5.313, 21.226], [-6.63, 5.212, 21.159], [-3.426, 2.749, 21.143], [-0.102, 0.375, 21.135], [-8.262, 2.78, 21.15], [-4.957, 0.335, 21.145], [-1.003, 2.802, 21.22], [-5.831, 2.8, 21.174], [-2.524, 0.319, 21.259], [-9.036, 5.34, 21.258], [-7.388, 0.231, 21.277], [-4.207, 5.215, 21.258], [-0.148, 4.035, 23.318], [-5.0, 4.035, 23.318], [-1.766, 1.548, 23.318], [-8.235, 6.523, 23.318], [-6.618, 1.548, 23.318], [-3.383, 6.523, 23.318], [-2.574, 4.035, 23.318], [-7.427, 4.035, 23.318], [-4.192, 1.548, 23.318], [-0.957, 6.523, 23.318], [-9.044, 1.548, 23.318], [-5.809, 6.523, 23.318], [-1.766, 5.279, 25.415], [-6.618, 5.279, 25.415], [-3.383, 2.791, 25.415], [-0.148, 0.304, 25.415], [-8.235, 2.791, 25.415], [-5.0, 0.304, 25.415], [-0.957, 2.791, 25.415], [-5.809, 2.791, 25.415], [-2.574, 0.304, 25.415], [-9.044, 5.279, 25.415], [-7.427, 0.304, 25.415], [-4.192, 5.279, 25.415]]}, "run_times": ["search of a film's placings with PET-MAD (112 atoms): 119 s on 16 vCPUs (AMD EPYC).", "r²SCAN+rVV10 relaxation of a slab, 5 runs (48 to 112 atoms): 78 to 504 s each on 16 vCPUs (AMD EPYC, Intel Xeon).", "r²SCAN+rVV10 levels of a slab (112 atoms): 222 s on 16 vCPUs (AMD EPYC)."]}